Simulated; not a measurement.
{"formula": "SiC", "space_group": "R3m", "property": "Seebeck coefficient against doping and temperature", "of": {"carriers": "electrons"}, "method": {"name": "Boltzmann equation at a constant relaxation time, on r²SCAN's bands with spin–orbit coupling", "program": "The DFT code and BoltzTraP2 26.3.1", "known_error": "In our only tests with gaps over 1 eV in r²SCAN, on three oxides and TiCoSb, whose gaps reach 2.2 eV, it fell short of all 14 measured coefficients, typically by a third. Our checks add no k-points between the lines that a note describes, so a value can occasionally be off by several times what they show, above all where many bands cross near an edge, as in a supercell."}, "notes": ["Each mass is that of one parabolic band with as many electrons and the same conductivity or Seebeck coefficient.", "The values without an axis are for grains of all orientations side by side.", "While one sign of carrier conducts, the coefficient depends on how the relaxation time changes with energy, and not on its length. The second set of values has scattering in proportion to the density of states, which in doped crystals missed measurements by more, nearly always falling short, and sometimes had the wrong sign.", "The highest power factor is sought among the dopings of 10¹⁷ to 10²¹ per cm³ that give the coefficient the carriers' own sign, and leave the Fermi level within 0.5 eV of the gap.", "Doping only moves the Fermi level in the static crystal's bands, which is crude at 10²¹ per cm³. Phonon drag and polarons are left out, and whether the crystal can be so doped or so heated isn't calculated.", "The remaining notes are on the crystal's structure and ground state.", "The gap in r²SCAN is typically 20 to 30% too narrow, by our tests."], "values": {"net_doping_per_cm3": [1e+18, 1e+19, 1e+20, 1e+21], "seebeck_coefficient_microvolt_per_K": {"300 K": [-511, -315, -137, -36], "600 K": [-604, -406, -216, -68], "900 K": [-657, -459, -265, -96]}, "seebeck_coefficient_with_scattering_by_density_of_states_microvolt_per_K": {"300 K": [-473, -277, -100, -30], "600 K": [-555, -358, -170, -52], "900 K": [-608, -410, -218, -72]}, "seebeck_coefficient_by_axis_microvolt_per_K": {"a": {"300 K": [-512, -315, -135, -38], "600 K": [-604, -406, -216, -70], "900 K": [-658, -460, -266, -99]}, "c": {"300 K": [-507, -314, -161, -11], "600 K": [-606, -408, -214, -33], "900 K": [-640, -442, -244, -54]}}, "conductivity_over_relaxation_time_1e18_per_ohm_m_s": {"300 K": [0.057, 0.57, 5.7, 54], "600 K": [0.057, 0.57, 5.6, 53], "900 K": [0.056, 0.56, 5.5, 52]}, "conductivity_over_relaxation_time_by_axis_1e18_per_ohm_m_s": {"a": {"300 K": [0.08, 0.8, 7.9, 76], "600 K": [0.079, 0.79, 7.8, 75], "900 K": [0.077, 0.77, 7.7, 74]}, "c": {"300 K": [0.012, 0.12, 1.2, 9.6], "600 K": [0.013, 0.13, 1.3, 9.1], "900 K": [0.012, 0.12, 1.2, 8.4]}}, "fermi_level_above_the_conduction_band_bottom_eV": {"300 K": [-0.09, -0.03, 0.06, 0.29], "600 K": [-0.23, -0.11, 0.02, 0.29], "900 K": [-0.4, -0.22, -0.03, 0.27]}, "conductivity_mass_in_electron_masses": {"300 K": [0.49, 0.49, 0.5, 0.52], "600 K": [0.5, 0.5, 0.5, 0.53], "900 K": [0.51, 0.51, 0.51, 0.54]}, "seebeck_mass_in_electron_masses": {"300 K": [1.1, 1.1, 1.2, 1.2], "600 K": [1.2, 1.2, 1.2, 1.2], "900 K": [1.2, 1.2, 1.2, 1.1]}, "highest_power_factor_over_relaxation_time_1e10_W_per_m_K2_s": {"300 K": 11, "600 K": 32, "900 K": 54}, "doping_at_that_power_factor_per_cm3": {"300 K": 1e+20, "600 K": 3e+20, "900 K": 5e+20}, "seebeck_coefficient_at_that_power_factor_microvolt_per_K": {"300 K": -116, "600 K": -131, "900 K": -144}, "gap_of_these_bands_eV": 2.35}, "structure": {"cell": {"a": 3.078, "c": 83.093}, "sites": [["Si", "3a", 0, 0, 0], ["Si", "3a", 0, 0, 0.0606], ["Si", "3a", 0, 0, 0.1213], ["Si", "3a", 0, 0, 0.2424], ["Si", "3a", 0, 0, 0.3031], ["Si", "3a", 0, 0, 0.4243], ["Si", "3a", 0, 0, 0.5152], ["Si", "3a", 0, 0, 0.6061], ["Si", "3a", 0, 0, 0.697], ["Si", "3a", 0, 0, 0.8182], ["Si", "3a", 0, 0, 0.8788], ["C", "3a", 0, 0, 0.0227], ["C", "3a", 0, 0, 0.0833], ["C", "3a", 0, 0, 0.144], ["C", "3a", 0, 0, 0.2652], ["C", "3a", 0, 0, 0.3258], ["C", "3a", 0, 0, 0.4471], ["C", "3a", 0, 0, 0.538], ["C", "3a", 0, 0, 0.6289], ["C", "3a", 0, 0, 0.7198], ["C", "3a", 0, 0, 0.8409], ["C", "3a", 0, 0, 0.9016]], "relaxed_in": "r²SCAN", "starting_structure": "a calculated one from the Materials Project"}, "ground_state": {"method": "r²SCAN", "program": "dft", "energy_above_hull_meV_per_atom": 0, "magnetic_order": "none"}, "notes_on_the_results": {"notes": ["The bands have a gap of 2.35 eV, against a gap of 2.35 eV without spin–orbit coupling.", "The sums count the calculated bands' states within 1.2 eV of the band edges, with BoltzTraP2's limit on the Fermi function's argument (fd._FD_XMAX) set to 60. For the second set, our script finds the mean squared velocity at each energy in bins of 0.005 meV, on up to eight randomly shifted k-meshes.", "BoltzTraP2 interpolated the bands from 736 k-points that symmetry leaves distinct, and misses further points near the edges by about 2 meV. The crystal's lattice planes lie up to 27.7 Å apart, so each k-point near a band edge was put on a line of 16 across the zone, at right angles to those planes. As a check, the sums were repeated with lines of half as many, and with a Fourier series that is smoother from one line to the next, each time with other random shifts. That changes the given tables of Seebeck coefficients and conductivities by 4% or less, with a coefficient's size taken as at least 86 μV/K and at most 500."]}, "run_times": {"this_property": ["r²SCAN+SOC single point with band energies, 4 runs (22 atoms, 64 k-points): from 10 s (bands at 3 k-points) to 39 s (bands at 78 k-points) on 16 vCPUs (AMD EPYC), summing to 95 s.", "r²SCAN+SOC single point with band energies, 3 runs (22 atoms, 64 k-points): from 63 s to 3.0 min (both of those: bands at 203 k-points) on 16 vCPUs (Intel Xeon), summing to 6.6 min.", "BoltzTraP2, band interpolation and Boltzmann transport, 3 runs (22 atoms, 54 bands): from 74 s (376 irreducible k-points) to 4.7 min (736 irreducible k-points) on 4 vCPUs (AMD EPYC), summing to 9.0 min.", "Together these used 2.8 vCPU-hours."]}}